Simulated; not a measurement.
{"formula": "Cs4MnAs2Cl12", "space_group": "R-3m", "property": "orbital make-up of the electronic states", "method": {"name": "r²SCAN+U+rVV10 (U = 1.7 eV on Mn), with Löwdin's projections of the states", "program": "our DFT code", "known_error": "In our tests on eleven compounds of Cr to Ni, VASP's U, which acts on other orbitals than our DFT code's, gave the d states 1 to 9 points more of the valence edge, in one made the lowest empty state another band's, and moved the d states' centre up by up to 0.4 eV and the anion's p down by up to 0.6 in the five where those were compared, while another choice of orbitals often changes a share by 10 to 60% of itself."}, "notes": ["Our DFT code projects the states on free atoms' orbitals, made orthogonal by Löwdin's method, and our own script averages over energy, so counts and shares are approximate.", "A shell's centre is the mean energy of the middle 80% of its filled states, over all its element's atoms, and its marks are the means around their 10% and 90% points. Its count includes its share of the bonds, so a formally empty shell has one too.", "Energies are from the valence-band top, and states are counted down to −12 eV, or −17 for Cs 5p, As 4s, As 4p and Cl 3p. A shell may have gaps between its marks, so its centre is a mean and needn't be a level. Weight in a distant band can pull a mark far out, and the centre too.", "The U lowers the filled states of the shell that it acts on and raises the empty ones, so these figures depend on its size.", "The shares of the highest filled and the lowest empty state are means over any states that are degenerate with them. Those within 0.3 eV can differ, since a flatter band nearby can outweigh that state.", "The rest of the states lies in shells that aren't named, such as most elements' outer s, or in no orbital, as between the atoms. Most metals' empty p shells aren't projected on, so their neighbours' counts and shares take in part of that weight.", "The empty d shell of Cs isn't projected on, so the other atoms' shares take in part of that weight.", "These states are calculated without spin–orbit coupling, which would split Cs 5p.", "The remaining notes are on the crystal's structure and ground state.", "In our tests on five chlorides and bromides, the gap in r²SCAN with a U was up to 1.5 eV too narrow.", "r²SCAN+U+rVV10 can choose the wrong magnetic order, or give one to a crystal that really has none."], "caution": "The crystal's structure or ground state is in some doubt; see the notes after the results.", "structure": {"cell": {"a": 7.303, "c": 35.617}, "sites": [["Cs", "6c", 0, 0, 0.1222], ["Cs", "6c", 0, 0, 0.3728], ["Mn", "3a", 0, 0, 0], ["As", "6c", 0, 0, 0.2445], ["Cl", "18h", 0.1544, 0.8456, 0.2092], ["Cl", "18h", 0.1621, 0.8379, 0.9589]], "relaxed_in": "r²SCAN+U+rVV10 (U = 1.7 eV on Mn)", "starting_structure": "a guess, made by putting other elements into another crystal's structure, and relaxing or resizing it with learned potentials"}, "values": {"filled_shells": {"Cs 5p": {"electrons_per_atom": 6.0, "centre_eV": -6.99, "lower_mark_eV": -7.2, "upper_mark_eV": -6.5}, "Mn 3d": {"electrons_per_atom": 5.2, "centre_eV": -2.97, "lower_mark_eV": -4.1, "upper_mark_eV": -0.9}, "As 4s": {"electrons_per_atom": 1.9, "centre_eV": -9.72, "lower_mark_eV": -16.3, "upper_mark_eV": -1.1}, "As 4p": {"electrons_per_atom": 2.2, "centre_eV": null, "lower_mark_eV": null, "upper_mark_eV": -3.4}, "Cl 3p": {"electrons_per_atom": 5.5, "centre_eV": -2.51, "lower_mark_eV": -4.7, "upper_mark_eV": -1.3}}, "shares_within_0.3_eV_of_the_valence_band_top_percent": {"Cl 3p": 64, "Mn 3d": 23, "As 4s": 9, "As 4p": 2, "the rest": 2}, "shares_within_0.3_eV_of_the_conduction_band_bottom_percent": {"As 4p": 55, "Cl 3p": 24, "Mn 3d": 2, "As 4s": 1, "the rest": 18}, "shares_of_the_highest_filled_state_percent": {"Cl 3p": 66, "Mn 3d": 21, "As 4s": 11, "As 4p": 1, "the rest": 1}, "shares_of_the_lowest_empty_state_percent": {"As 4p": 56, "Cl 3p": 22, "Mn 3d": 1, "the rest": 21}}, "ground_state": {"method": "r²SCAN+U+rVV10", "program": "our DFT code", "energy_above_hull_meV_per_atom": 2, "magnetic_order": "antiferromagnetic", "kind_of_order_is_decided_in_this_method": false}, "notes_on_the_results": {"notes": ["Part of As 4p lies far down, among the s bands, which pull its lower mark down to −15.2 eV, and can pull its centre too, which comes out at −6.01 eV, so neither is given as a value.", "The highest energy at which Cs 5p holds most of the states is −6.78 eV, and the next band begins 1.40 eV above that.", "The remaining notes are on the crystal's structure and ground state.", "The magnetic order is undecided, since the lowest states are too close to rank with confidence. The spins lie 7.3 Å or more apart and hardly couple, so they would be paramagnetic at all but the lowest temperatures.", "The gap depends on the order: in r²SCAN+U+rVV10 and on the same k-points, another state, with a net moment of 5.0 μB per formula unit, has a gap that is 0.18 eV narrower."]}, "run_times": {"this_property": ["Our DFT code, r²SCAN+U+rVV10 single point with density of states (38 atoms, 48 k-points, 320-point k-mesh for the density of states, spin-polarised): 8.1 min on 16 vCPUs (Intel Xeon)."]}}